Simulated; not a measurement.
{"property": "binding energies and charge levels of a defect pair", "host": "zinc-blende GaAs", "formula": "GaAs", "space_group": "F-43m", "defect": "C on a site of As next to Ga on a site of As", "symbol": "C_As–Ga_As", "method": "The defects' values and the gaps are calculated by DFT, and not measured. The main ones are the hybrid HSE06's, with r²SCAN's beside them where those were obtained. The program is the DFT code, a plane-wave PAW code, at 420 eV, with one mean-value k-point in each supercell. In every functional the cell is held at r²SCAN's lattice, and the host's sites and the distances between them are r²SCAN's. At each charge r²SCAN relaxed many starts in the small cell (sites, bonds made or broken, spins and random moves), and the best of those in the main cell. HSE06 then relaxed the best few at the charges that might be stable, with further starts where a carrier might settle on one atom. In the main cell the lowest states' energies add r²SCAN's change from that k-point to a 2×2×2 mesh. Charged cells have Kumagai and Oba's correction (Phys. Rev. B 89, 195205), by our own code, with the static permittivity. Band edges are the perfect crystal's in the same functional, a hybrid's from a coarse mesh plus r²SCAN's change to a fine one, and they aren't shifted to the measured gap. As a check of the size, r²SCAN's lowest structures were relaxed again in the large cell. There is no spin–orbit coupling, dispersion term or vibrational energy. Each run's spin is collinear and fixed. Open shells with no net spin were tried only on dangling bonds in a covalent crystal, or where some moments had turned over by themselves. Holes on separate anions were mostly tried only with parallel spins, so their net spin is undecided.", "known_error": "Against 60 measured levels of pairs, most of them in Si and none a deep one in an oxide, this method's HSE06 missed by 0.09 eV on average and by at most 0.42, so close levels or spins may be in the wrong order, and 14 of the 60 came out metastable or at or beyond a band's edge. Against 18 measured binding energies HSE06 missed by 0.21 eV on average and by at most 0.74, nearly always binding too strongly. Other functionals' values weren't checked against measurements. Levels in wide-gap oxides and nitrides are probably less sure, since they move with the share of exact exchange. The large cell moved about 95% of r²SCAN's levels and bindings by 0.09 eV or less, though it tends to move a layered host's further. Searching 61 defects again, with three times the random moves, found a lower state in HSE06 for 5 of them, by 0.2 to 0.5 eV, and at 7 of 183 stable charges.", "definitions": "The two parts are nearest neighbours of their kinds of site, and an interstitial lies beside its partner or on an atom beside it. A binding energy is the separate parts' energy less the pair's, so it's positive where they attract. At a fixed charge the parts share it in the cheapest way that their counted states allow, which may leave a hole (h⁺) or an electron (e⁻) to the crystal. At a given Fermi level each has its own stable charge, and electrons come and go at that level. A neutral defect is the lowest of its neutral state and its charged ones with their carriers given to the crystal, at the band's edge or self-trapped. Each charge has the lowest sites, shape and spin that were found for it, so a level may join states on unlike sites. Levels are thermodynamic. Stable charges, structures and unlabelled values are HSE06's. A level at or just beyond an edge is of a localised state, and may lie inside the real gap, above all where HSE06's is too narrow. Another functional's values are for the same charges, from its own valence band, and may lie outside its own gap. They're left out where no such state was obtained in it, or its lowest isn't counted. A state isn't counted if a carrier has over 30% of its weight spread on the far half of the atoms, so shallow, hydrogen-like levels are missing, and such a donor or acceptor shows as charged across the gap. Nor is one in which the host breaks down at an extreme charge, by joining its anions with more holes than the parts bring or by further atoms leaving their sites, though most that have a milder charge's shape do count, as do most pairs with v_O at +2. Such states weren't searched in full. A state's energy is its cell's less the perfect cell's, with its electrons exchanged at the valence band's top and no reservoir for its atoms. Its nearest atoms are in Å from its middle. An atom's moment is the spin in its share of the cell, which can be a neighbour's dangling bond's. A small v is a vacancy.", "notes_with_values_in_HSE06_unless_they_name_another_method": ["Some of these results are doubtful; see the notes after them."], "band_gap_eV": {"HSE06": 1.35, "r2SCAN": 0.96}, "binding_energies": {"at_fixed_charge": [{"reaction": "C_As(-1) + Ga_As(+1) + h⁺ → C_As–Ga_As(+1)", "binding_eV": {"HSE06": 0.54}}, {"reaction": "C_As(-1) + Ga_As(+1) → C_As–Ga_As(0)", "binding_eV": {"HSE06": 0.39, "r2SCAN": 0.32, "r2SCAN_in_the_large_cell": 0.28}}, {"reaction": "C_As(-1) + Ga_As(0) → C_As–Ga_As(-1)", "binding_eV": {"HSE06": 0.26, "r2SCAN": 0.14, "r2SCAN_in_the_large_cell": 0.16}}, {"reaction": "C_As(-1) + Ga_As(-1) → C_As–Ga_As(-2)", "binding_eV": {"HSE06": -0.1, "r2SCAN": -0.11, "r2SCAN_in_the_large_cell": -0.13}}, {"reaction": "C_As(-1) + Ga_As(-2) → C_As–Ga_As(-3)", "binding_eV": {"HSE06": -0.47, "r2SCAN": -0.46, "r2SCAN_in_the_large_cell": -0.46}}], "by_fermi_level_in_HSE06": [{"fermi_level": "the valence band's top", "reaction": "C_As(-1) + Ga_As(+1) → C_As–Ga_As(+1) + e⁻", "binding_eV": {"HSE06": 0.54}}, {"fermi_level": "mid-gap", "reaction": "C_As(-1) + Ga_As(-1) → C_As–Ga_As(-1) + e⁻", "binding_eV": {"HSE06": 0.02}}, {"fermi_level": "the conduction band's bottom", "reaction": "C_As(-1) + Ga_As(-2) → C_As–Ga_As(-3)", "binding_eV": {"HSE06": -0.47}}], "between_neutral_defects_in_HSE06": {"binding_eV": {"HSE06": 0.59}, "with_their_carriers_in_the_crystal": ["C_As(-1)"]}, "further_apart_in_r2SCAN": {"charge": -3, "about": "Some pairings beyond nearest neighbours, on the nearest pair's kinds of site, each relaxed once at its spin, with no search. A negative energy means that it's bound more strongly.", "pairings": [{"sites_apart_Å": 5.67, "energy_above_the_nearest_pair_eV": {"r2SCAN": -0.06}}]}}, "stable_charges_in_HSE06": [1, 0, -1, -2, -3], "charge_transition_levels": [{"transition": "(+1/0)", "above_valence_band_eV": {"HSE06": 0.15, "r2SCAN": -0.05, "r2SCAN_in_the_large_cell": -0.05}, "below_conduction_band_in_HSE06_eV": 1.2}, {"transition": "(0/-1)", "above_valence_band_eV": {"HSE06": 0.33, "r2SCAN": 0.18, "r2SCAN_in_the_large_cell": 0.15}, "below_conduction_band_in_HSE06_eV": 1.02}, {"transition": "(-1/-2)", "above_valence_band_eV": {"HSE06": 0.79, "r2SCAN": 0.52, "r2SCAN_in_the_large_cell": 0.52}, "below_conduction_band_in_HSE06_eV": 0.56}, {"transition": "(-2/-3)", "above_valence_band_eV": {"HSE06": 1.08, "r2SCAN": 0.88, "r2SCAN_in_the_large_cell": 0.87}, "below_conduction_band_in_HSE06_eV": 0.27}], "parts_alone": {"C_As": {"stable_charges_in_HSE06": [-1], "charge_transition_levels": []}, "Ga_As": {"stable_charges_in_HSE06": [1, 0, -1, -2], "charge_transition_levels": [{"transition": "(+1/0)", "above_valence_band_eV": {"HSE06": 0.2, "r2SCAN": 0.0, "r2SCAN_in_the_large_cell": 0.04}, "below_conduction_band_in_HSE06_eV": 1.15}, {"transition": "(0/-1)", "above_valence_band_eV": {"HSE06": 0.44, "r2SCAN": 0.26, "r2SCAN_in_the_large_cell": 0.23}, "below_conduction_band_in_HSE06_eV": 0.91}, {"transition": "(-1/-2)", "above_valence_band_eV": {"HSE06": 0.71, "r2SCAN": 0.53, "r2SCAN_in_the_large_cell": 0.54}, "below_conduction_band_in_HSE06_eV": 0.63}]}}, "states": [{"method": "HSE06, with r²SCAN's change to the finer mesh in its energy", "charge": 3, "stable_for_fermi_levels_eV": null, "net_spin_μB": 0, "structure": "One Ga lies between the sites, with 3 As at 2.72 to 2.92 Å and 5 Ga at 2.81 to 3.49 Å. One C lies on a 4-fold site of As, with 4 Ga at 1.96 to 2.08 Å. A 4-fold site of As is empty, 1.59 Å from the Ga and 4.12 Å from the C. Those two atoms are 4.38 Å apart.", "energy_eV": {"HSE06": 5685.837}, "of_which_Kumagai_Oba_correction_eV": 0.579}, {"method": "HSE06, with r²SCAN's change to the finer mesh in its energy", "charge": 2, "stable_for_fermi_levels_eV": null, "net_spin_μB": 1, "structure": "One Ga lies 0.47 Å from a 4-fold site of As, with 4 Ga at 2.58 to 3.19 Å. One C lies on a 4-fold site of As, with 4 Ga at 1.98 to 2.05 Å. Those two atoms are 4.01 Å apart. Its largest moments, in μB, are 0.24 on Ga, 0.11 on Ga and 0.10 on Ga.", "energy_eV": {"HSE06": 5685.599}, "of_which_Kumagai_Oba_correction_eV": 0.193}, {"method": "HSE06, with r²SCAN's change to the finer mesh in its energy", "charge": 1, "stable_for_fermi_levels_eV": [0.0, 0.15], "net_spin_μB": 0, "structure": "One C lies on a 4-fold site of As, with 4 Ga at 1.98 to 2.03 Å. One Ga lies 0.44 Å from a 4-fold site of As, with 4 Ga at 2.45 to 3.06 Å. Those two atoms are 4.03 Å apart.", "energy_eV": {"HSE06": 5685.339}, "of_which_Kumagai_Oba_correction_eV": 0.021, "nearest_atoms": ["C -1.41 1.42 -0.22", "Ga 1.41 -1.42 0.22", "Ga -0.27 0.28 0.91", "Ga -2.56 2.57 1.00", "Ga -0.18 2.57 -1.36", "Ga -2.56 0.19 -1.36", "Ga 2.99 -2.99 1.25", "Ga -0.12 -3.09 -1.82", "Ga 3.10 0.13 -1.82"], "next_state_found": {"method": "HSE06, with r²SCAN's change to the finer mesh in its energy", "higher_by_eV": {"HSE06": 0.06}, "net_spin_μB": 0, "structure": "One C lies on a 4-fold site of As, with 4 Ga at 1.97 to 2.08 Å. One Ga lies 0.37 Å from a 4-fold site of As, with 3 Ga at 2.41 to 2.98 Å. Those two atoms are 4.41 Å apart."}}, {"method": "HSE06, with r²SCAN's change to the finer mesh in its energy", "charge": 0, "stable_for_fermi_levels_eV": [0.15, 0.33], "net_spin_μB": 1, "structure": "One C lies on a 4-fold site of As, with 4 Ga at 1.98 to 2.07 Å. One Ga lies on a 4-fold site of As, with 3 Ga at 2.39 to 2.52 Å. Those two atoms are 4.33 Å apart. Its largest moments, in μB, are 0.24 on Ga, 0.14 on Ga and 0.13 on Ga.", "energy_eV": {"HSE06": 5685.486}, "of_which_Kumagai_Oba_correction_eV": 0, "nearest_atoms": ["C -1.53 -0.02 -1.53", "Ga 1.53 0.02 1.53", "Ga -0.51 -1.36 -0.51", "Ga -0.31 1.14 -2.70", "Ga -2.70 1.14 -0.32", "Ga -2.72 -1.22 -2.72", "Ga 2.82 -1.54 2.81", "Ga -0.18 1.42 2.73", "Ga 2.73 1.42 -0.18"], "next_state_found": {"method": "HSE06, with r²SCAN's change to the finer mesh in its energy", "higher_by_eV": {"HSE06": 0.03}, "net_spin_μB": 1, "structure": "One C lies on a 4-fold site of As, with 4 Ga at 2.00 to 2.04 Å. One Ga lies 0.31 Å from a 4-fold site of As, with 4 Ga at 2.43 to 3.07 Å. Those two atoms are 4.01 Å apart. Its largest moments, in μB, are 0.26 on Ga and 0.19 on Ga."}}, {"method": "HSE06, with r²SCAN's change to the finer mesh in its energy", "charge": -1, "stable_for_fermi_levels_eV": [0.33, 0.79], "net_spin_μB": 0, "structure": "One C lies on a 4-fold site of As, with 4 Ga at 1.98 to 2.06 Å. One Ga lies on a 4-fold site of As, with 3 Ga at 2.39 to 2.41 Å. Those two atoms are 4.29 Å apart.", "energy_eV": {"HSE06": 5685.819}, "of_which_Kumagai_Oba_correction_eV": 0.138, "nearest_atoms": ["C -1.52 -0.02 -1.52", "Ga 1.52 0.02 1.52", "Ga -0.48 -1.36 -0.48", "Ga -2.67 1.14 -0.29", "Ga -0.29 1.14 -2.67", "Ga -2.70 -1.23 -2.70", "Ga 2.80 -1.52 2.80", "Ga 2.72 1.26 -0.16", "Ga -0.16 1.26 2.72"], "next_state_found": {"method": "HSE06, with r²SCAN's change to the finer mesh in its energy", "higher_by_eV": {"HSE06": 0.1}, "net_spin_μB": 2, "structure": "One C lies on a 4-fold site of As, with 4 Ga at 2.02 to 2.04 Å. One Ga lies on a 4-fold site of As, with 4 Ga at 2.41 to 2.56 Å. Those two atoms are 4.01 Å apart. Its largest moments, in μB, are 0.50 on Ga, 0.22 on Ga, 0.22 on Ga and 0.13 on Ga."}}, {"method": "HSE06, with r²SCAN's change to the finer mesh in its energy", "charge": -2, "stable_for_fermi_levels_eV": [0.79, 1.08], "net_spin_μB": 1, "structure": "One C lies on a 4-fold site of As, with 4 Ga at 2.02 to 2.04 Å. One Ga lies on a 4-fold site of As, with 4 Ga at 2.40 to 2.55 Å. Those two atoms are 4.01 Å apart. Its largest moments, in μB, are 0.26 on Ga and 0.17 on Ga.", "energy_eV": {"HSE06": 5686.61}, "of_which_Kumagai_Oba_correction_eV": 0.449, "nearest_atoms": ["C -1.42 0.04 -1.42", "Ga 1.42 -0.04 1.42", "Ga -0.23 -1.08 -0.23", "Ga -2.57 -1.17 -2.57", "Ga -0.20 1.21 -2.57", "Ga -2.57 1.21 -0.20", "Ga 2.83 -1.38 2.83", "Ga 2.82 1.32 -0.01", "Ga -0.01 1.32 2.82"]}, {"method": "HSE06, with r²SCAN's change to the finer mesh in its energy", "charge": -3, "stable_for_fermi_levels_eV": [1.08, 1.35], "net_spin_μB": 0, "structure": "One Ga lies on a 4-fold site of As, with 4 Ga at 2.38 to 2.40 Å. One C lies on a 4-fold site of As, with 4 Ga at 2.01 to 2.05 Å. Those two atoms are 3.94 Å apart.", "energy_eV": {"HSE06": 5687.693}, "of_which_Kumagai_Oba_correction_eV": 0.926, "nearest_atoms": ["Ga -1.40 0.04 1.39", "C 1.40 -0.04 -1.39", "Ga 2.55 1.15 -2.54", "Ga 0.18 -1.22 -2.52", "Ga 2.52 -1.22 -0.17", "Ga 0.16 1.03 -0.14", "Ga -2.82 -1.40 0.13", "Ga -0.13 -1.38 2.83", "Ga -2.79 1.36 2.81"]}], "search": {"charges_tried": [-5, -4, -3, -2, -1, 0, 1, 2, 3, 4, 5], "r2SCAN_relaxations_in_the_small_cell": 560, "r2SCAN_relaxations_in_the_main_cell": 62, "HSE06_relaxations": 25}, "host_crystal": {"lattice": "relaxed in r²SCAN", "primitive_cell_Å": ["2.8335 -2.8335 0.0000", "-2.8335 0.0000 -2.8333", "2.8335 2.8335 0.0000"], "atoms_Å": ["Ga 0.0000 0.0000 0.0000", "As 1.4167 -1.4167 -1.4167"], "static_permittivity_in_r2SCAN_xx_yy_zz": [13.6, 13.6, 13.6], "supercells": {"small": {"atoms": 64, "nearest_image_Å": 11.3}, "main": {"atoms": 216, "nearest_image_Å": 17.0, "matrix": [[3, 6, 3], [3, 0, 3], [3, 0, -3]], "k_point": [0.23, -0.23, -0.25]}, "large": {"atoms": 440, "nearest_image_Å": 23.7}}}, "notes_on_the_results": {"notes_with_values_in_HSE06_unless_they_name_another_method": ["C_As–Ga_As(+1) has another spin within 0.1 eV, so its spin is undecided.", "Ga_As(+1) has another spin within 0.1 eV, so its spin is undecided.", "Ga_As(0) has another spin within 0.1 eV, so its spin is undecided."]}, "run_times": ["search of many r²SCAN relaxations, four at a time, in the small cell, 15 runs (64 atoms): 1,143 to 3,894 s each on 16 vCPUs (AMD EPYC, Intel Xeon).", "r²SCAN relaxation, in the main cell: 72 s on 32 vCPUs (AMD EPYC).", "r²SCAN relaxation, in the main cell, 63 runs: 7 to 33 s each on one H100.", "HSE06 band edges, in the primitive cell (2 atoms): 15 s on 32 vCPUs (AMD EPYC).", "r²SCAN band edges, in the primitive cell, 2 runs (2 atoms): 6 to 25 s each on 32 vCPUs (AMD EPYC).", "HSE06 relaxation, in the main cell, 26 runs: 16 to 95 s each on one H100.", "r²SCAN single point, in the main cell on 2×2×2 k-points: 273 s on 32 vCPUs (AMD EPYC).", "r²SCAN single point, in the main cell on 2×2×2 k-points, 32 runs: 11 to 25 s each on one H100.", "r²SCAN single point, in the main cell, 14 runs: 5 to 9 s each on one H100.", "r²SCAN relaxation, in the large cell, 6 runs: 14 to 39 s each on one H100."]}